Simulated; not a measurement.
{"formula": "Nb2SnC", "space_group": "P6_3/mmc", "property": "the elastic constants, and the bulk, shear and Young's moduli", "method": {"name": "small strains, starting from the crystal as relaxed in LDA", "program": "our DFT code", "run_in": "LDA", "as_run": ["Our DFT code strained the relaxed crystal, in LDA."], "in_general": "The cell is strained slightly along each independent direction, its atoms are relaxed, and the elastic constants are read from the stresses, in the ground state's own method and magnetic order. The moduli are Hill's means for a dense polycrystal at 0 K. They say how a perfect crystal gives at first, and nothing of when it yields or breaks. Our DFT code, VASP or ABINIT gives the forces and stresses, and our own scripts fit the constants to them. Outside our DFT code they also relax the atoms, and they correct VASP's stress for its cutoff."}, "notes": ["Our DFT code strained the relaxed crystal, in LDA."], "values": {"bulk_modulus_in_GPa": 187, "shear_modulus_in_GPa": 92, "Young's_modulus_in_GPa": 238}, "structure": {"cell": {"a": 3.213, "c": 13.647}, "sites": [["Nb", "4f", "1/3", "2/3", 0.5831], ["Sn", "2c", "1/3", "2/3", 0.25], ["C", "2a", 0, 0, 0]], "relaxed_in": "LDA", "starting_structure": "a calculated one from the Materials Project"}, "notes_on_the_results": {"notes": ["Elastic constants in GPa (atoms relaxed under strains of about 2%, x along a and y in the plane of a and b): C₁₁ = 290, C₁₂ = 115, C₁₃ = 147, C₃₃ = 288, C₄₄ = 116.", "A polycrystal, by Hill's mean: bulk modulus 187 GPa, shear modulus 92.5 GPa, Young's modulus 238 GPa, Poisson's ratio 0.29."]}, "run_times": {"this_calculation": ["Our DFT code, LDA relaxation in a fixed cell for the elastic constants, 4 runs (8 atoms, 2,205 k-points): from 7 s (3 steps) to 65 s (5 steps) on 16 vCPUs (AMD EPYC), summing to 1.9 min."]}}